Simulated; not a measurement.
{"formula": "RbNaTl2Cl8", "space_group": "I-4", "property": "Bader charges", "method": {"name": "r²SCAN+rVV10, with Bader's analysis of the density", "program": "our DFT code", "known_error": "In our tests on over 100 crystals, our DFT code's and VASP's mean charges of an element differed by 0.01 e in the median, and by about 0.3 e at most, in perchlorates, where our DFT code's match a calculation with all the electrons."}, "notes": ["A Bader charge is not an oxidation state: in a salt it's usually smaller, and in an alloy it also counts how the atoms share the space.", "Our own script averages the atoms' charges, and gives any maximum of the density on a bond between two like atoms of a non-metal or metalloid to those atoms.", "The values leave out spin–orbit coupling.", "The remaining notes are on the crystal's structure and ground state.", "The gap of a halide in r²SCAN+rVV10 is typically 25 to 35% too narrow, by our tests."], "structure": {"cell": {"a": 6.801, "c": 14.957}, "sites": [["Rb", "2a", 0, 0, 0], ["Na", "2c", 0, 0.5, 0.25], ["Tl", "2b", 0, 0, 0.5], ["Tl", "2d", 0, 0.5, 0.75], ["Cl", "8g", 0.1655, 0.2473, 0.4065], ["Cl", "8g", 0.1857, 0.7543, 0.8316]], "relaxed_in": "r²SCAN+rVV10", "starting_structure": "a calculated one from the Alexandria database"}, "values": {"mean_charges_e": {"Rb": 0.86, "Na": 0.91, "Tl": 1.37, "Cl": -0.56}, "mean_basin_volumes_Å3": {"Rb": 25.6, "Na": 10.4, "Tl": 20.3, "Cl": 32.9}}, "ground_state": {"method": "r²SCAN+rVV10", "program": "our DFT code", "energy_above_hull_meV_per_atom": 26, "magnetic_order": "none"}, "run_times": {"this_property": ["Our DFT code, r²SCAN+rVV10 single point with Bader charges (12 atoms, 128 k-points): 55 s on 4 vCPUs (Intel Xeon)."]}}